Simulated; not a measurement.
{"formula": "Cu3AsSe3S", "space_group": "Cm", "property": "surface energy and work function", "of": {"face": "(1 1 0)", "terminations": ["Cu, with Se at 0.49 Å and Cu at 1.18 Å beneath it as cut", "Se, with Cu at 0.73 Å beneath it as cut"]}, "method": {"name": "r²SCAN on a slab", "program": "dft", "known_error": "In our r²SCAN tests, work functions were 0.2 eV too low on average and up to 0.7 (37 faces of 16 crystals), and five elements' mean surface energies within 21% of measurement; compounds' are untested."}, "notes": ["The surface stress is rough: in our test on one face of a metal, it went from 0.8 to 1.9 N/m with the mesh and the thickness.", "The cut breaks 12.0 Cu–Se (2.39 to 2.42 Å) bonds per nm², for the two new faces together.", "The slab's two sides differ, so its energy and stress are their means, and any pair of numbers is in the order of the terminations.", "The slab is bare and stoichiometric. A learned potential (PET-OMat) chose its cut and starting positions, from which r²SCAN relaxed it, with its middle held. A reconstruction may have been missed, and no other thickness was tried.", "The remaining notes are on the crystal's structure and ground state.", "r²SCAN puts Cu's and Ag's filled d levels too high, so such a compound's gap is typically 0.6 to 1.1 eV too narrow, and can close."], "structure": {"cell": {"a": 7.739, "b": 7.787, "c": 6.666, "beta": 125.11}, "sites": [["Cu", "2a", 0, 0, 0], ["Cu", "4b", 0.0224, 0.2632, 0.5252], ["As", "2a", 0.5228, 0, 0.0103], ["Se", "2a", 0.1359, 0, 0.7512], ["Se", "4b", 0.1451, 0.2454, 0.2693], ["S", "2a", 0.6414, 0, 0.7601]], "relaxed_in": "r²SCAN", "starting_structure": "a calculated one from the Open Quantum Materials Database", "slab": {"atoms": 24, "thickness_A": 14.7, "surface_cell": {"a": 5.49, "b": 6.67, "gamma": 113.9}}}, "values": {"mean_surface_energy_J_per_m2": 0.4, "work_function_eV": [4.53, 5.51], "mean_tensile_surface_stress_averaged_over_directions_N_per_m": 0.0, "outer_atoms_move_out_from_slab_middle_A": [{"Cu": -0.84}, {"Se": -0.12}]}, "ground_state": {"method": "r²SCAN", "program": "dft", "energy_above_hull_meV_per_atom": 13, "magnetic_order": "none"}, "notes_on_the_results": {"notes": ["Another cut of this face gives 0.38 J/m², as the mean of its two sides."]}, "run_times": {"this_property": ["The learned potential PET-OMat, first guess at the structure, which DFT may not use (8 atoms): 7 s on 4 vCPUs (Intel Xeon).", "The learned potential PET-OMat, screening and relaxations of candidate slabs, 4 runs (at most 112 atoms): from 48 s (1 face) to 3.0 min (14 faces) on 16 vCPUs, summing to 5.9 min.", "r²SCAN relaxation in a fixed cell, 7 runs (cell with vacuum): from 69 s (24 atoms, 36 k-points, 6 steps) to 4.5 min (24 atoms, 49 k-points, 7 steps) on 16 vCPUs (AMD EPYC), summing to 16 min.", "r²SCAN single point, 12 runs: from 34 s (8 atoms, 1,200 k-points) to 3.4 min (48 atoms, 54 k-points, cell with vacuum) on 16 vCPUs (AMD EPYC), summing to 20 min.", "Together these used 11 vCPU-hours.", "These runs were for 7 cuts of its faces together."]}}